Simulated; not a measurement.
{"film": "amorphous In₂O₃", "defect": "an oxygen vacancy", "method": "Plane-wave PAW DFT in VASP 6.6.1, with the potentials In_d, Ga_d_GW, Zn, O and H, at 450 eV, in a periodic amorphous cell of about 72 metal atoms, made self-consistent at the one k-point (¼, ¼, ¼). Each run begins with a rough one in PBEsol, which in a charged cell gives a BRMIX warning, as it starts from neutral atoms. Every run is a single point at a structure that r²SCAN relaxed in our DFT code, in a cell that a learned potential had quenched. A defect's structure is a minimum from a search about one site. It needn't be the lowest there, nor its charge the stable one. The cell has one defect for about 100 O, and a uniform background cancels any charge. Its O are matched to the perfect film's by the least movement, which also names any vacant site, and a distance from the defect is from the nearest of that site and its H. r²SCAN and LAK are meta-GGAs, and HSE06 is a screened hybrid. A quadrupole coupling, as NMR sees it, is C_Q = eQV_zz/h, where V_zz is the largest principal value in size of the electric field gradient at the nucleus, with the atoms at rest and no spin. η is that tensor's asymmetry, from 0 to 1, and near 1 the sign of C_Q means little. Q is 2.85783 for ²H, −25.58 for ¹⁷O, 772 for ¹¹⁵In, 107 for ⁷¹Ga and 122 for ⁶⁷Zn, in mb (Pyykkö, Mol. Phys. 116, 1328, 2018), the last good to 8%. The cores are frozen, so their polarisation is left out. The atoms described are any H, any hydroxyl's O, the nearest metal to any H on metal and, where electrons are trapped, the nearby metal or pair of metals whose spheres gain most s electrons in r²SCAN. Beside an H, those must also match the metals that hold the electrons in our DFT code. If that leaves no O or no metal, the most changed one is added, which is that within 4 Å whose 1s level the defect moves most, up or down. In, Ga and Zn count as bonded to O within 2.65, 2.35 and 2.5 Å, and to H within 2.45, 2.2 and 2.25, and H to O within 1.3.", "film's_making": "The film is modelled by 7 cubic, periodic and stoichiometric cells of 180 atoms, with no surface and no hydrogen of their own. A learned potential cooled each from a melt, at 30 K/ps from 1,900 to 700 K, at no pressure. Most compositions were cooled more slowly, but those like this one then tend to crystallise. 5 more of this film's cells were dropped for beginning to crystallise. r²SCAN relaxed the cells to zero pressure, though a cube keeps a shear stress of about 1 GPa, and aged them: it put a vacancy (neutral, and +2) or a proton at each O, or a hydride beside each metal atom, relaxed, undid that and relaxed again, and kept any form that was over 0.04 eV lower with no O–O or metal–metal bond. A wider search can still find lower ones. A sputtered or ALD film isn't made so, and its structure may differ.", "known_errors": "Against PySCF's r²SCAN with all electrons in 11 small molecules, the gradients at In, Ga and Zn were on average 10 to 12% too small with the usual potentials, and 2 to 4% with semicore ones, which free the next s and p shells. With either they were about 4% too small at O, and 3% too large at H. In four cells of amorphous InGaZnO₄, semicore potentials raised In's by 10%, Ga's by 9% and Zn's by 4%. No value here is corrected for that. In five defects' cells with the usual potentials, a cutoff of 600 eV or four k-points moved an element's in r²SCAN by under 1% on average. No larger cell was tried, and no second code has repeated a film.", "lab_check": "Against seven measured couplings of Zn, Ga and O in crystalline oxides and hydroxides, r²SCAN's median miss was 20%, which misses our bar of 15%, LAK's 20% and HSE06's 18%. r²SCAN's were 20 to 26% too small at three Ga, 43% at the one Zn, and up to 17% too large at three O. With semicore potentials, which we tried afterwards, its median miss was 18%. We found none at In or H, or in a film.", "series": "Quadrupole couplings: oxygen vacancies in amorphous In₂O₃", "cell": {"name": "cell 2, site 152", "atoms_with_no_defect": "In72 O108", "side_Å": 13.55, "film's_density_g/cm³": 6.77}, "charge": "+2", "metals_about_the_vacant_site_in_the_perfect_film": "In4", "atoms_within_4_Å_of_the_defect_or_described_below,_by_their_numbers_in_this_cell,_xyz_in_Å": "the vacant site: 0.00 0.00 0.00; O 112: -2.02 -0.35 0.56; In 3: 0.60 -2.08 0.37; In 18: -1.34 1.07 1.87; O 82: 0.63 1.60 1.98; O 113: 2.05 -1.55 -1.06; In 55: -1.45 -0.79 -2.33; In 42: 1.69 2.41 0.21; O 111: -0.83 -2.67 -1.55; O 151: -0.81 -2.57 1.74; O 125: 2.27 -1.57 1.64; O 169: 0.40 -0.33 -3.20; O 109: -0.28 3.25 -0.07; O 91: -2.18 1.12 -2.15; O 142: 1.99 1.93 -1.80; In 4: 2.41 -0.03 -2.65; In 61: 3.60 -0.64 0.27; O 115: 3.40 1.38 0.77; In 33: -3.71 0.25 -0.56; In 35: -2.75 -1.82 2.03; In 0: -1.96 3.13 -1.45", "nuclei": [{"nucleus": "¹⁷O of atom 112", "is": "the most changed O within 4 Å", "neighbours_(and_how_many_O_each_metal_has)": "In at 2.05 Å (4 O), In at 2.12 Å (6 O), In at 2.20 Å (5 O)", "from_the_defect_Å": 2.12, "in_the_perfect_film": "In at 2.02 Å (5 O), In at 2.03 Å (6 O), In at 2.06 Å (5 O)", "moved_from_there_Å": 0.65, "in_the_perfect_film_in_r²SCAN": {"C_Q_MHz": 5.49, "η": 0.16}, "C_Q_MHz": {"r²SCAN": -2.44, "LAK": -2.31, "HSE06": -2.54}, "η": {"r²SCAN": 0.5, "LAK": 0.47, "HSE06": 0.55}}, {"nucleus": "¹¹⁵In of atom 3", "is": "the most changed metal within 4 Å", "neighbours": "O at 2.02, 2.11, 2.16, 2.20 and 2.47 Å; nearest metal In at 3.12 Å", "from_the_defect_Å": 2.2, "in_the_perfect_film": "O at 2.08, 2.12, 2.17, 2.21, 2.22 and 2.51 Å; nearest metal In at 3.18 Å", "moved_from_there_Å": 0.18, "in_the_perfect_film_in_r²SCAN": {"C_Q_MHz": 218, "η": 0.15}, "C_Q_MHz": {"r²SCAN": -352, "LAK": -349, "HSE06": -377}, "η": {"r²SCAN": 0.58, "LAK": 0.57, "HSE06": 0.59}}], "other_atoms_within_4_Å": {"columns": "the atom (and its neighbours), its distance from the defect in Å, C_Q in MHz in the perfect film in r²SCAN, the same here in r²SCAN, LAK and HSE06, and η here in r²SCAN", "rows": ["In 18 (4 O, was 5 O) 2.54 -388 328 324 345 0.47", "O 82 (In3) 2.62 6.03 5.95 5.61 6.20 0.56", "O 113 (In4) 2.78 -2.12 2.62 2.50 -2.77 0.95", "In 55 (5 O) 2.85 203 299 295 314 0.37", "In 42 (5 O) 2.95 267 295 290 307 0.46", "O 111 (In4) 3.20 3.10 2.89 2.78 2.99 0.43", "O 151 (In3) 3.21 4.96 5.11 4.67 5.45 0.90", "O 125 (In3, was In4) 3.21 1.51 3.51 3.14 3.82 0.32", "O 169 (In3) 3.24 5.75 5.94 5.47 6.24 0.48", "O 109 (In4) 3.26 -2.21 -2.95 -2.78 -3.09 0.20", "O 91 (In4) 3.26 2.88 3.16 2.91 3.35 0.84", "O 142 (In3) 3.30 5.98 5.94 5.37 6.26 0.27", "In 4 (6 O) 3.58 -144 -156 -155 -162 0.46", "In 61 (5 O) 3.67 -201 -139 -136 -147 0.45", "O 115 (In3) 3.75 6.00 5.50 5.07 5.78 0.42", "In 33 (6 O) 3.77 176 143 142 150 0.34", "In 35 (5 O) 3.87 -279 261 258 277 0.63", "In 0 (6 O) 3.96 -200 -186 -184 -197 0.30"]}, "run_times": ["r²SCAN ground state, with core levels and field gradients, in VASP, 2 runs (179 to 180 atoms): 587 to 877 s each on 16 vCPUs (AMD EPYC, Intel Xeon).", "LAK ground state, with core levels and field gradients, in VASP (179 atoms): 656 s on 16 vCPUs (AMD EPYC).", "HSE06 ground state, with core levels and field gradients, in VASP (179 atoms): 2,720 s on 16 vCPUs (AMD EPYC)."]}